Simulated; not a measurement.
{"formula": "RhPt4Zn5", "space_group": "P4/mmm", "property": "relaxed structure and formation energy", "method": {"name": "r²SCAN", "program": "our DFT code", "known_error": "On alloys and other crystals with few anions or none in our tests, it missed measured formation enthalpies by 0.05 eV per atom and volumes by 1.5% on average. Its competing phases and elements may have used any of our builds. Put on one zero, their energies agreed within 0.13 meV per atom in nine of ten, but about one magnetic run in fifty ended in another state."}, "notes": ["A learned potential took the relaxation's first steps, and DFT finished it. No distortion of lower symmetry was looked for, except any that an order of spins or orbitals brings, so the crystal may be unstable against one.", "The values with spin–orbit coupling rest on a further run, with no atom moved. All the others leave it out. In our tests on six compounds, our DFT code and VASP differed by 0.01 eV per atom on average in the coupling's effect on the formation energy.", "The hull is built from a list of measured and predicted phases of these elements, in the same method. Most of those were relaxed by a learned potential and then loosely by DFT, which in a few left the potential's cell as it was.", "In our tests the cohesive energies of 22 transition metals missed by 0.4 eV per atom on average, and a compound carries its elements' errors in proportion.", "The states at the Fermi level are averaged over about 0.1 eV.", "A label such as Pt1 counts that element's sites, in the structure's order.", "The formation energy is relative to fcc Rh, fcc Pt and hcp Zn.", "Our list of phases has no other structure of this formula, so none was compared."], "values": {"formation_energy_eV_per_atom": -0.579, "energy_above_hull_meV_per_atom": 33, "cohesive_energy_eV_per_atom": 4.13, "band_gap_eV": 0.0, "states_at_fermi_level_per_eV_per_atom": 0.28, "unenhanced_sommerfeld_coefficient_mJ_per_K2_per_mol_of_atoms": 0.67, "density_g_per_cm3": 14.42, "volume_Å3_per_atom": 13.93, "magnetic_order": "none", "formation_energy_with_spin_orbit_eV_per_atom": -0.55, "band_gap_with_spin_orbit_eV": 0.0, "states_at_fermi_level_with_spin_orbit_per_eV_per_atom": 0.29, "dimensions_of_bonding": 3, "is_polar": false, "nearest_neighbours_Å": {"Rh–Zn": 2.59, "Pt–Zn": 2.62}, "neighbours": {"Rh": "8 Zn at 2.59 Å, 2 Pt at 2.94 Å and 4 Rh at 3.07 Å", "Pt1": "8 Zn (4 at 2.62 and 4 at 2.66 Å), 1 Rh at 2.94 Å and 5 Pt (1 at 2.98 and 4 at 3.07 Å)", "Pt2": "8 Zn (4 at 2.63 and 4 at 2.64 Å) and 6 Pt (1 at 2.97, 1 at 2.98 and 4 at 3.07 Å)", "Zn1": "8 Pt at 2.63 Å and 6 Zn (2 at 2.99 and 4 at 3.07 Å)", "Zn2": "4 Rh at 2.59 Å, 4 Pt at 2.66 Å and 6 Zn (1 at 2.81, 1 at 3.01 and 4 at 3.07 Å)", "Zn3": "8 Pt (4 at 2.62 and 4 at 2.64 Å) and 6 Zn (1 at 2.99, 1 at 3.01 and 4 at 3.07 Å)"}, "lowest_mixture_of_other_formulas": [{"formula": "PtZn", "space_group": "P4/mmm", "share_of_atoms": 0.6, "formation_energy_eV_per_atom": -0.632, "structure_is_from": "the Materials Project"}, {"formula": "RhPtZn2", "space_group": "Fm-3m", "share_of_atoms": 0.4, "formation_energy_eV_per_atom": -0.58, "structure_is_from": "the Materials Project"}], "energy_above_that_mixture_meV_per_atom": 33}, "structure": {"cell": {"a": 3.067, "c": 14.812}, "sites": [["Rh", "1a", 0, 0, 0], ["Pt", "2g", 0, 0, 0.1985], ["Pt", "2g", 0, 0, 0.3997], ["Zn", "1d", 0.5, 0.5, 0.5], ["Zn", "2h", 0.5, 0.5, 0.095], ["Zn", "2h", 0.5, 0.5, 0.2982]], "relaxed_in": "r²SCAN", "before_relaxation": {"source": "a calculated one from the Alexandria database", "space_group": "P4/mmm", "cell": {"a": 3.111, "c": 14.901}, "sites": [["Rh", "1a", 0, 0, 0], ["Pt", "2g", 0, 0, 0.1987], ["Pt", "2g", 0, 0, 0.3998], ["Zn", "1d", 0.5, 0.5, 0.5], ["Zn", "2h", 0.5, 0.5, 0.0962], ["Zn", "2h", 0.5, 0.5, 0.2989]]}}, "notes_on_the_results": {"notes": ["No lower state came from starting with parallel or opposed spins."]}, "run_times": {"relaxation_and_ground_state": ["The learned potential PET-MAD, first guess at the structure, which DFT may not use (10 atoms): 13 s on 4 vCPUs (AMD EPYC).", "Our DFT code, r²SCAN single point, 9 runs: from 11 s (10 atoms, 256 k-points, light settings) to 34 s (20 atoms, 128 k-points, spin-polarised, light settings) on 4 vCPUs, summing to 3.1 min.", "Our DFT code, r²SCAN single point (20 atoms, 128 k-points, spin-polarised, light settings): 12 s on 16 vCPUs (AMD EPYC).", "Our DFT code, r²SCAN relaxation (10 atoms, 288 k-points, 5 steps): 24 s on 4 vCPUs (AMD EPYC).", "Our DFT code, r²SCAN relaxation (10 atoms, 676 k-points, 5 steps): 18 s on 16 vCPUs (Intel Xeon).", "Our DFT code, r²SCAN single point with band energies (10 atoms, 324 k-points, bands at 169 k-points): 9 s on 16 vCPUs (AMD EPYC).", "Our DFT code, r²SCAN single point with density of states (10 atoms, 162 k-points, 1,296-point k-mesh for the density of states): 26 s on 4 vCPUs (AMD EPYC).", "Our DFT code, r²SCAN+SOC single point with density of states (10 atoms, 162 k-points, 1,296-point k-mesh for the density of states): 26 s on 16 vCPUs (AMD EPYC).", "Together these used 34 vCPU-minutes."]}}